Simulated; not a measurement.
{"formula": "ZnS", "space_group": "P3m1", "property": "relaxed structure and formation energy", "method": {"name": "r²SCAN", "program": "dft", "known_error": "On compounds other than oxides and halides in our tests, it missed measured formation enthalpies by 0.06 eV per atom and volumes by 1.6% on average. Its competing phases and elements may have used any of our builds. Put on one zero, their energies agreed within 0.13 meV per atom in nine of ten, but about one magnetic run in fifty ended in another state."}, "notes": ["A learned potential took the relaxation's first steps, and DFT finished it. No distortion of lower symmetry was looked for, except any that an order of spins or orbitals brings, so the crystal may be unstable against one.", "The hull is built from a list of measured and predicted phases of these elements, in the same method. Most of those were relaxed by a learned potential and then loosely by DFT, which in a few left the potential's cell as it was.", "A label such as Zn1 counts that element's sites, in the structure's order.", "The formation energy is relative to hcp Zn and orthorhombic S₈.", "The gap in r²SCAN is typically 20 to 30% too narrow, by our tests."], "values": {"formation_energy_eV_per_atom": -0.981, "energy_above_hull_meV_per_atom": 0, "cohesive_energy_eV_per_atom": 3.19, "band_gap_eV": 2.72, "gap_is_direct": true, "least_direct_gap_eV": 2.72, "density_g_per_cm3": 4.13, "volume_Å3_per_atom": 19.57, "magnetic_order": "none", "dimensions_of_bonding": 3, "is_polar": true, "nearest_neighbours_Å": {"Zn–S": 2.33}, "neighbours": {"Zn1, Zn2, Zn3, Zn4, Zn5, Zn6, Zn7, Zn8, Zn9, Zn10, Zn11, Zn12, Zn13, Zn14, Zn15, Zn16, Zn17, Zn18, Zn19, Zn20, Zn21, Zn22, Zn23 and Zn24": "4 S at 2.33 to 2.34 Å [ZnS₄ tetrahedron]", "S1, S2, S3, S4, S5, S6, S7, S8, S9, S10, S11, S12, S13, S14, S15, S16, S17, S18, S19, S20, S21, S22, S23 and S24": "4 Zn at 2.33 to 2.34 Å"}, "shortest_distances_of_other_pairs_Å": {"Zn–Zn": 3.81}, "lowest_mixture_of_other_formulas": [{"formula": "ZnS2", "space_group": "Pa-3", "share_of_atoms": 0.75, "formation_energy_eV_per_atom": -0.51, "structure_is_from": "the Materials Project"}, {"formula": "Zn", "share_of_atoms": 0.25}], "energy_above_that_mixture_meV_per_atom": -599}, "measured": ["Measured on ZnS (zincblende, F-43m): band gap 3.7 eV (300 K).", "Measured on ZnS (sphalerite, F-43m): band gap 3.8 eV (p-type).", "Measured on ZnS (zincblende, F-43m): band gap 3.68 eV (300 K).", "Measured on ZnS (β, F-43m): band gap 3.6 eV (0 K).", "Measured on ZnS (sphalerite, F-43m): band gap 3.6 eV.", "Measured on ZnS (phase not stated): cohesive energy 145.8 kcal/mol, or 3.161 eV per atom (atomization energy per formula unit).", "Measured on ZnS (phase not stated): cohesive energy 615.51 kJ/mol, or 3.1897 eV per atom (atomisation enthalpy at 298 K).", "Measured on ZnS (zincblende, F-43m): cohesive energy 3.11 eV per atom.", "Measured on ZnS (phase not stated): density 4.087 g/cm³ (298 K).", "Measured on ZnS (α (hexagonal), P63mc): density 4.09 g/cm³ (theoretical density).", "Measured on ZnS (wurtzite, P63mc): density 4.088 g/cm³.", "Measured on ZnS (F-43m): formation enthalpy -206.1 kJ/mol.", "Measured on ZnS (phase not stated): formation enthalpy -202.9 kJ/mol, or -1.051 eV/atom (298 K).", "Measured on ZnS (phase not stated): formation enthalpy -48.5 kcal/mol (298 K).", "Measured on ZnS (16-layer polytype, P63mc): volume 19.78 Å³/atom (diffraction).", "Measured on ZnS (P63mc): volume 19.81 Å³/atom (diffraction).", "Measured on ZnS (8-layer polytype, P63mc): volume 19.71 Å³/atom (diffraction)."], "structure": {"cell": {"a": 3.81, "c": 74.733}, "sites": [["Zn", "1a", 0, 0, 0], ["Zn", "1a", 0, 0, 0.0834], ["Zn", "1a", 0, 0, 0.1668], ["Zn", "1a", 0, 0, 0.2917], ["Zn", "1a", 0, 0, 0.4584], ["Zn", "1a", 0, 0, 0.5833], ["Zn", "1a", 0, 0, 0.7084], ["Zn", "1a", 0, 0, 0.8333], ["Zn", "1b", "1/3", "2/3", 0.0417], ["Zn", "1b", "1/3", "2/3", 0.2084], ["Zn", "1b", "1/3", "2/3", 0.3333], ["Zn", "1b", "1/3", "2/3", 0.4167], ["Zn", "1b", "1/3", "2/3", 0.5416], ["Zn", "1b", "1/3", "2/3", 0.6251], ["Zn", "1b", "1/3", "2/3", 0.7917], ["Zn", "1b", "1/3", "2/3", 0.9167], ["Zn", "1c", "2/3", "1/3", 0.1251], ["Zn", "1c", "2/3", "1/3", 0.2501], ["Zn", "1c", "2/3", "1/3", 0.375], ["Zn", "1c", "2/3", "1/3", 0.5], ["Zn", "1c", "2/3", "1/3", 0.6667], ["Zn", "1c", "2/3", "1/3", 0.7501], ["Zn", "1c", "2/3", "1/3", 0.875], ["Zn", "1c", "2/3", "1/3", 0.9584], ["S", "1a", 0, 0, 0.0312], ["S", "1a", 0, 0, 0.1146], ["S", "1a", 0, 0, 0.198], ["S", "1a", 0, 0, 0.3229], ["S", "1a", 0, 0, 0.4896], ["S", "1a", 0, 0, 0.6146], ["S", "1a", 0, 0, 0.7397], ["S", "1a", 0, 0, 0.8646], ["S", "1b", "1/3", "2/3", 0.073], ["S", "1b", "1/3", "2/3", 0.2396], ["S", "1b", "1/3", "2/3", 0.3645], ["S", "1b", "1/3", "2/3", 0.448], ["S", "1b", "1/3", "2/3", 0.5729], ["S", "1b", "1/3", "2/3", 0.6563], ["S", "1b", "1/3", "2/3", 0.8229], ["S", "1b", "1/3", "2/3", 0.948], ["S", "1c", "2/3", "1/3", 0.1564], ["S", "1c", "2/3", "1/3", 0.2813], ["S", "1c", "2/3", "1/3", 0.4063], ["S", "1c", "2/3", "1/3", 0.5312], ["S", "1c", "2/3", "1/3", 0.6979], ["S", "1c", "2/3", "1/3", 0.7813], ["S", "1c", "2/3", "1/3", 0.9062], ["S", "1c", "2/3", "1/3", 0.9896]], "relaxed_in": "r²SCAN", "before_relaxation": {"source": "a calculated one from the Materials Project", "space_group": "P3m1", "cell": {"a": 3.809, "c": 74.75}, "sites": [["Zn", "1a", 0, 0, 0], ["Zn", "1a", 0, 0, 0.0833], ["Zn", "1a", 0, 0, 0.1667], ["Zn", "1a", 0, 0, 0.2917], ["Zn", "1a", 0, 0, 0.4583], ["Zn", "1a", 0, 0, 0.5834], ["Zn", "1a", 0, 0, 0.7084], ["Zn", "1a", 0, 0, 0.8333], ["Zn", "1b", "1/3", "2/3", 0.0417], ["Zn", "1b", "1/3", "2/3", 0.2083], ["Zn", "1b", "1/3", "2/3", 0.3333], ["Zn", "1b", "1/3", "2/3", 0.4167], ["Zn", "1b", "1/3", "2/3", 0.5417], ["Zn", "1b", "1/3", "2/3", 0.6251], ["Zn", "1b", "1/3", "2/3", 0.7917], ["Zn", "1b", "1/3", "2/3", 0.9167], ["Zn", "1c", "2/3", "1/3", 0.125], ["Zn", "1c", "2/3", "1/3", 0.25], ["Zn", "1c", "2/3", "1/3", 0.375], ["Zn", "1c", "2/3", "1/3", 0.5], ["Zn", "1c", "2/3", "1/3", 0.6667], ["Zn", "1c", "2/3", "1/3", 0.7502], ["Zn", "1c", "2/3", "1/3", 0.8749], ["Zn", "1c", "2/3", "1/3", 0.9584], ["S", "1a", 0, 0, 0.0312], ["S", "1a", 0, 0, 0.1145], ["S", "1a", 0, 0, 0.1979], ["S", "1a", 0, 0, 0.3229], ["S", "1a", 0, 0, 0.4896], ["S", "1a", 0, 0, 0.6146], ["S", "1a", 0, 0, 0.7397], ["S", "1a", 0, 0, 0.8645], ["S", "1b", "1/3", "2/3", 0.0729], ["S", "1b", "1/3", "2/3", 0.2395], ["S", "1b", "1/3", "2/3", 0.3645], ["S", "1b", "1/3", "2/3", 0.4479], ["S", "1b", "1/3", "2/3", 0.5729], ["S", "1b", "1/3", "2/3", 0.6563], ["S", "1b", "1/3", "2/3", 0.8229], ["S", "1b", "1/3", "2/3", 0.948], ["S", "1c", "2/3", "1/3", 0.1563], ["S", "1c", "2/3", "1/3", 0.2812], ["S", "1c", "2/3", "1/3", 0.4062], ["S", "1c", "2/3", "1/3", 0.5313], ["S", "1c", "2/3", "1/3", 0.6979], ["S", "1c", "2/3", "1/3", 0.7814], ["S", "1c", "2/3", "1/3", 0.9062], ["S", "1c", "2/3", "1/3", 0.9896]]}}, "notes_on_the_results": {"notes": ["Through its 4 S, each Zn shares corners with 12 Zn (Zn–S–Zn 109 to 110°).", "Another structure of this formula, a measured one (COD 9000107) in space group F-43m, lies 1 meV per atom below the crystal, which counts as a tie, and has nearly the same volume.", "No moments survive from a start with parallel spins.", "The band gap is direct, at Γ."]}, "run_times": {"relaxation_and_ground_state": ["The learned potential PET-MAD, first guess at the structure, which DFT may not use (48 atoms): 10 s on 4 vCPUs (AMD EPYC).", "r²SCAN single point, 2 runs (48 atoms): 33 s (100 k-points) and 35 s (36 k-points, spin-polarised) on 16 vCPUs (Intel Xeon).", "r²SCAN relaxation (48 atoms, 36 k-points, 4 steps): 36 s on 16 vCPUs (Intel Xeon).", "r²SCAN single point with band energies, 2 runs (48 atoms, 36 k-points): 62 s (bands at 8 k-points) and 77 s (bands at 28 k-points) on 16 vCPUs (Intel Xeon).", "Together these used 65 vCPU-minutes."]}}